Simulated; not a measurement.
{"material": "amorphous Nb₅₁Ti₂₇La₂₂ oxide", "nominal_atomic_percent": {"La": 7.0, "Nb": 16.22, "O": 68.2, "Ti": 8.59}, "how_its_cells_were_made": "The learned potential PET-MAD-S 1.6 cooled 6 melts of about 101 atoms (starting temperature 3400 to 4400 K) at 75 to 97 K/ps, with its pressure corrected to DFT's, to 45% of their starting temperature, and then to 300 K in a few ps. VASP, in r²SCAN+rVV10 without spin, then relaxed each glass's atoms and volume at 0 K. Springs kept the hot anions from pairing. So fast a quench leaves more disorder than a real glass has, and the composition may really crystallise or unmix.", "cell": "Number 2 of 6. One cell's values scatter about the glass's.", "atoms_in_the_cell": {"La": 7, "Nb": 17, "O": 71, "Ti": 9}, "structure": {"method": "A learned potential's quench, last relaxed in r²SCAN+rVV10 by our DFT code.", "cubic_cell_side_angstrom": 11.289, "positions_angstrom": {"La": [[1.62, 8.21, 0.65], [10.93, 9.25, 6.95], [10.99, 0.52, 1.24], [4.55, 6.53, 8.73], [5.44, 9.82, 3.12], [8.26, 0.48, 5.46], [10.7, 5.03, 6.87]], "Nb": [[3.03, 3.94, 6.0], [10.27, 3.7, 10.8], [10.12, 2.96, 3.32], [0.76, 1.65, 6.23], [1.52, 0.07, 9.74], [1.79, 10.19, 3.76], [10.11, 7.28, 9.9], [6.49, 3.95, 10.69], [3.55, 9.89, 8.09], [4.46, 6.25, 0.95], [9.39, 9.55, 3.23], [8.0, 9.35, 0.07], [1.29, 5.38, 2.99], [7.55, 7.0, 5.82], [2.51, 3.16, 0.06], [6.98, 4.28, 3.22], [9.87, 1.62, 8.43]], "O": [[5.26, 5.1, 2.64], [2.68, 6.17, 1.92], [9.16, 7.71, 3.12], [5.16, 0.77, 8.28], [5.97, 2.15, 10.12], [9.21, 10.25, 1.3], [6.68, 2.46, 3.49], [5.64, 0.35, 1.72], [7.98, 1.82, 8.22], [9.05, 6.05, 5.58], [0.62, 7.09, 10.21], [3.72, 6.99, 4.74], [3.24, 8.14, 7.32], [0.08, 9.87, 2.77], [2.48, 1.94, 5.3], [7.25, 10.56, 7.74], [1.6, 3.62, 2.03], [5.47, 4.29, 8.96], [10.38, 3.54, 8.85], [8.32, 8.49, 6.67], [10.18, 1.43, 10.28], [3.55, 10.76, 4.39], [0.82, 1.22, 8.18], [6.42, 7.9, 4.51], [10.05, 5.43, 0.14], [9.73, 1.12, 3.37], [6.01, 5.82, 11.14], [0.72, 0.01, 5.46], [6.49, 5.36, 4.8], [6.68, 9.0, 1.14], [6.46, 6.95, 7.39], [1.42, 3.6, 6.86], [0.41, 2.84, 4.33], [9.8, 9.95, 4.98], [3.54, 2.28, 1.49], [8.71, 3.6, 4.29], [8.2, 5.26, 2.2], [8.26, 3.83, 10.42], [3.75, 4.57, 0.05], [7.73, 10.35, 3.57], [1.58, 9.91, 8.33], [10.67, 4.91, 2.86], [2.91, 4.19, 4.11], [7.45, 10.92, 10.44], [9.83, 0.02, 7.5], [5.23, 9.0, 8.63], [3.74, 7.38, 10.95], [3.3, 10.8, 9.86], [0.89, 3.95, 10.81], [9.32, 7.74, 0.43], [0.73, 7.04, 7.03], [10.1, 8.94, 9.15], [10.14, 2.83, 1.29], [4.27, 1.87, 3.76], [10.28, 2.35, 6.47], [5.93, 0.27, 5.3], [4.95, 7.54, 2.29], [2.74, 9.36, 2.44], [7.66, 8.2, 9.74], [3.4, 11.13, 6.81], [1.54, 8.79, 5.12], [3.32, 5.53, 6.9], [0.29, 6.91, 2.08], [3.18, 2.62, 9.56], [4.41, 2.79, 6.71], [0.64, 10.24, 10.91], [1.62, 0.76, 2.91], [9.59, 6.16, 8.55], [1.56, 1.37, 11.17], [1.19, 5.92, 4.78], [6.35, 3.35, 1.21]], "Ti": [[4.29, 0.86, 5.43], [2.17, 7.26, 5.96], [9.74, 6.38, 1.87], [6.83, 0.58, 9.0], [5.17, 6.58, 3.91], [7.07, 8.77, 8.15], [2.47, 2.37, 3.25], [4.72, 2.55, 8.66], [5.33, 1.95, 2.16]]}}, "density": {"method": "The volume that VASP's r²SCAN+rVV10 gave after the learned potential's quench.", "known_error": "It was 4% from the measured density (root mean square) in 45 oxide glasses and dense films.", "g_per_cm3": 4.75}, "thermal_conductivity": {"method": "Calculated by the harmonic theory of Allen and Feldman, in r²SCAN+rVV10 without spin, by our plane-wave PAW DFT code. That relaxed the cell's atoms again at its volume, to 0.003 eV/Å, and found its force constants by perturbation theory, at 500 eV and Γ. They were interpolated to 4×4×4 wavevectors, with the long-ranged forces of the Born charges. A mode's diffusivity sums its couplings to the others by the heat flux, and we gave that sum's delta function a Gaussian's standard deviation of 1 meV, which is four spacings of the lower half of the modes. The modes have Bose–Einstein statistics, and the structure is frozen at every temperature. Anharmonicity, the long free paths of sound waves, any electrons' heat and a film's interfaces are left out.", "known_error": "It usually reads low, and it failed its check on films. For about 55 bulk oxide glasses at room temperature, it gave a median 0.8 of the measured value, and 0.65 to 1.1 for eight in ten. About a quarter of those were measured as diffusivities, which we multiplied by our own heat capacities. For 19 oxide and nitride films the median was 0.8 too, but that range was 0.5 to 1.6, and it predicted the changes between one laboratory's films no better than assuming none. In–Zn and In–Ga–Zn oxides read 0.45 to 0.75, and no oxide of Hf or Zr could be checked. Other temperatures are nearly unchecked, and the cold values can be much lower still, as Si₃N₄'s was at 100 K.", "cautions": ["Some of these results are doubtful; see the notes after them."], "at_300_k_w_per_m_k": 0.804, "along_x_y_and_z_at_300_k_w_per_m_k": [0.81, 0.811, 0.792], "by_temperature_w_per_m_k": {"100 K": 0.416, "150 K": 0.567, "200 K": 0.673, "250 K": 0.749, "300 K": 0.804, "400 K": 0.875, "500 K": 0.915, "600 K": 0.939}, "notes_on_the_results": {"cautions": ["In this cell, some interpolated modes away from Γ are imaginary, and are left out."]}}, "dielectric_response": {"method": "Perturbation theory in r²SCAN+rVV10 by our DFT code, on a shifted 2×2×2 mesh, with the ions' part from the harmonic modes at Γ. One soft mode can dominate that part in a cell.", "known_error": "These weren't themselves checked against measurements. In 356 oxide cells both constants were a median 2% above those of a method in VASP, whose static constant erred by about 25% against measured oxides. That one was 1.6 to 1.8 times too high for five of nine films with much La or Zr, and only 0.4 to 0.6 of the four highest measured constants, those of Nb₂O₅, SrTa₂O₆, LaLuO₃ and a bismuth borate.", "electronic_dielectric_constant": 4.63, "static_dielectric_constant": 26.0, "mean_born_charges_e": {"La": 4.61, "Nb": 5.97, "O": -2.52, "Ti": 5.01}}, "run_times": ["r²SCAN+rVV10 relaxation, perturbation theory with a field and Allen–Feldman sums in our DFT code (104 atoms): 729 s on 16 vCPUs (AMD EPYC)."]}